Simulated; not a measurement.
{"reaction": "[Co(HO₂)(H₂O)₅]⁺ + HO₂⁻ ⇌ [Co(HO₂)₂(H₂O)₃] + 2 H₂O", "what": "Binding of HO₂⁻, to give Co(II) with 2 × peroxide, at a net charge of 0", "ligand": {"name": "peroxide", "as_a_neutral_molecule": "H₂O₂", "SMILES_without_its_movable_protons,_and_with_its_donors_numbered": "[O-:1][O-:2]"}, "about": "An equilibrium in water at 25 °C and infinite dilution, of the sort that decides what wet etches, cleans and polishes dissolve and keep in solution. A complex here has one central atom, and is given in its lowest form found, with whatever number of bound waters that has. Ions and ligands are crossed to fill series, so many of these species would really precipitate, polymerise or react further, or form too slowly to be seen, and none of that is considered.", "series": ["Binding of HO₂⁻, to give M(II) with 2 × peroxide, at a net charge of 0", "Binding of L, with a charge of −1, to give Co(II) with 2 × L, at a net charge of 0", "Binding of HO₂⁻, to give Co(II) with n × peroxide, at a net charge of +2 − n"], "method": {"solvent": "There are two models of the water, both inside a continuum. The fuller one gives each solute 12 explicit outer waters, beyond any that are bound to its centre. The other has no outer waters. The continuum has no hydrogen bonds, and hydrates small or highly charged ions too weakly, so without outer waters a reaction that neutralises charge is often too favourable by many powers of ten.", "structures": "The learned potential OrbMol-v2, with a cheap continuum and corrections from DFT, searched the number of bound waters, the donors, the protons' places, the shape and the conformation. The lowest forms were then relaxed in B3LYP-D4 by PySCF, in C-PCM water with SMD's radii, with def2-SVP on H to F, def2-TZVP on heavier atoms (less the main groups' f functions), and diffuse functions on N, chalcogens and halogens. They were ranked by their free energy in ωB97M-V, the main method, less 8 kJ/mol for each bound water, which is our estimate of its gain from outer waters. The lowest was given outer waters, as were any close second and any likely form with one or two more bound waters, which may last only among outer ones. The lowest of those was then taken, by that method and the potential's vibrations, or by DFT's own where those were in doubt. It's used in every method. The model with no outer waters uses the form from which that cluster was begun, which needn't be its own lowest. Except under its clusters, a species is described below as it is with no outer waters.", "outer_waters": "The learned potential searched about 250 arrangements of the outer waters on that form, and B3LYP-D4 relaxed the whole of the likeliest cluster in which the solute keeps its protons and ligands. Its vibrations are from one-sided differences of DFT's forces, less the potential's estimate of their anharmonic error. A solute X has the chemical potential of X(H₂O)₁₂, less that of (H₂O)₁₂ at a twelfth of the liquid's concentration. One minimum so stands for the liquid's many arrangements. Bound waters may come off as it relaxes, which leaves more than 12 outer ones, and those further ones are subtracted at water's own chemical potential. The solute's conformation isn't searched again among the waters, so it may keep an inner hydrogen bond that they would really open. A free ligand, or an ion with only water's ligands, usually has the mean of two or three independent searches. Any CCSD(T) value with outer waters is ωB97M-V's, plus what CCSD(T) changes in the reaction without them, in which each proton is for this counted as H₃O⁺ less H₂O. There is none if a species has another form among the waters.", "free_energies": "All methods share the terms for nuclear motion: a rigid rotor with B3LYP-D4's unscaled harmonic vibrations, from differences of its forces, with Grimme's free-rotor entropy for modes under about 100 cm⁻¹. Small imaginary wavenumbers, which waters' nearly free turns often give, count as real. The terms include the spin's multiplicity and the symmetry number, which for a complex and its clusters is that of its donors on the nearest ideal polyhedron, halved if it's chiral and its ligand isn't. A linear complex has the whole molecule's, if that is larger. Other forms, conformers and orbital degeneracy aren't counted. Solutes are at 1 mol/L, and water is the pure liquid.", "energies": "Final energies are single points by PySCF, in the def2-TZVPD basis with density fitting, in SMD's continuum of water at 25 °C, with SMD18's radii for Br and I and at least 2 Å for each metal. Elements past Kr have def2's scalar-relativistic core potentials, and there is no other relativity, no spin–orbit coupling and no counterpoise correction. The second continuum is C-PCM, with 1.2 times the van der Waals radii (1.32 Å for H, and at least 2.4 Å for metals) and no surface tensions. The values in a vacuum are on the same structures. There most ions with two or more negative charges don't bind their last electrons, which only the basis holds in. Open shells are unrestricted. Several fillings of the centre's open shell were tried where its levels lie close.", "water": "With outer waters, a water molecule's chemical potential is the step from (H₂O)₁₂ to (H₂O)₁₃, by the means of about 16 searches of each. Without them, it's that of one molecule in the continuum, at 55.34 mol/L.", "properties": "Charges, spins and Wiberg's bond orders are of ωB97M-V's orbitals in SMD, in intrinsic atomic orbitals that are built on the free atoms' Hartree–Fock orbitals. The frontier levels are that calculation's too, where the lowest empty one is often a diffuse state, and the dipole is about the centre of mass.", "tests": "Of 464 species that were searched again with twice the starts, 13 came out over 14 kJ/mol lower with outer waters, which is 2.5 powers of ten in a constant, and 13 as much higher. The largest fall was 25 kJ/mol. Of 925 searches of outer waters on ions that had several, 1 ended over 25 kJ/mol above their middle one, or the lower of two. Such a stray is left out, but wouldn't be noticed in a complex with a ligand, which nearly always has only one. In 189 reactions with no outer waters, ωB97M-V/def2-QZVPPD was 2.9 kJ/mol from the main method on average (4.2% of their free energies' mean size). In 189 reactions with no outer waters, ωB97M-V by Psi4 was 0.9 kJ/mol from the main method on average (1.3% of their free energies' mean size).", "runs": "The runs below include those on rival forms, whose warnings needn't apply to the forms that are used."}, "results": [{"model": "with 12 outer waters", "equation": "[Co(HO₂)(H₂O)₅]⁺ + HO₂⁻ ⇌ [Co(HO₂)₂(H₂O)₃] + 2 H₂O", "known_error": "Against 553 binding constants that were measured, or follow from measured constants, ωB97M-V's values with 12 outer waters were 2.5 powers of ten off on average (50% of their mean size), with a mean error of +1.8. The other methods' average misses were: PBE0-D3(BJ) 3.3, r²SCAN-D4 2.9, CCSD(T) 2.5 (on 131). Between like-charged cases that differ only in the ion or the ligand, the 2741 changes were off by 67% of their measured mean size, and 92% of the 1754 of a power of ten or more had the right sign. Within one oxidation state, the 2708 changes were off by 67% of their measured mean size, and 92% of the 1736 of a power of ten or more had the right sign. The check of ωB97M-V, whose marks were 2 powers of ten, 50% and 85%, was missed. For the 172 with a ligand that we class, like this one, as binding by two donors, the mean error was +2.3, with a standard deviation of 1.8. For the 47 with this case's charges, the mean error was +0.0, with a standard deviation of 2.1. For the 52 with this ion, the mean error was +2.8, with a standard deviation of 2.4. Too few have this ligand to give an error for those.", "scatter": "Independent searches of one solute's outer waters scatter by about 6 kJ/mol, which here is a standard deviation of about 1.5 in the value.", "log₁₀ K of binding": {"ωB97M-V": -0.2, "PBE0-D3(BJ)": 1.7, "r²SCAN-D4": 1.9}, "agreement": "The 3 methods differ in sign, and span 2.1. They share the structures and the model of the water, whose errors aren't in that spread."}, {"model": "with no outer waters", "equation": "[Co(HO₂)(H₂O)₅]⁺ + HO₂⁻ ⇌ [Co(HO₂)₂(H₂O)₃] + 2 H₂O", "known_error": "Against 553 binding constants that were measured, or follow from measured constants, ωB97M-V's values with no outer waters were 9.3 powers of ten off on average (185% of their mean size), with a mean error of +9.3. The other methods' average misses were: PBE0-D3(BJ) 10.0, r²SCAN-D4 10.1, LC-ωPBE-D3(BJ) 10.4, CCSD(T) 9.1 (on 188). Between like-charged cases that differ only in the ion or the ligand, the 2741 changes were off by 121% of their measured mean size, and 93% of the 1754 of a power of ten or more had the right sign. Within one oxidation state, the 2708 changes were off by 120% of their measured mean size, and 93% of the 1736 of a power of ten or more had the right sign. The check of ωB97M-V, whose marks were 2 powers of ten, 50% and 85%, was missed. For the 172 with a ligand that we class, like this one, as binding by two donors, the mean error was +9.8, with a standard deviation of 4.6. For the 47 with this case's charges, the mean error was +7.4, with a standard deviation of 4.2. For the 52 with this ion, the mean error was +7.8, with a standard deviation of 5.1. Too few have this ligand to give an error for those.", "log₁₀ K of binding": {"ωB97M-V": 9.5, "PBE0-D3(BJ)": 11.5, "r²SCAN-D4": 13.6, "LC-ωPBE-D3(BJ)": 11.5}, "agreement": "The 4 methods agree in sign, and span 4.1, or 43% of ωB97M-V's value. They share the structures and the model of the water, whose errors aren't in that spread.", "in_another_continuum": {"ωB97M-V in C-PCM": 15.1}}], "free_energy's_parts_kJ_per_mol": {"ωB97M-V energy in a vacuum": -558.5, "ωB97M-V SMD solvation": 516.3, "B3LYP-D4 nuclear motion, with spin and symmetry": -12.2, "total with no outer waters": -54.5, "ωB97M-V change to the model with outer waters": 55.8, "total with 12 outer waters": 1.3}, "species": [{"species": "[Co(HO₂)(H₂O)₅]⁺", "spin": "quartet", "spins_tried": ["quartet"], "ωB97M-V_⟨S²⟩": 3.756, "coordination_number": 6, "shape": "octahedral", "opposite_each_other": ["H₂O and H₂O", "H₂O and H₂O", "H₂O and O of HO₂"], "bonds_to_the_centre": [{"donor": "O of HO₂", "B3LYP-D4_lengths_Å": [1.951], "ωB97M-V_bond_orders": [0.34]}, {"donor": "H₂O", "B3LYP-D4_lengths_Å": [2.138, 2.156, 2.157, 2.187, 2.191], "ωB97M-V_bond_orders": [0.15, 0.14, 0.14, 0.14, 0.13]}], "ωB97M-V_charges_e": {"Co": 1.4, "HO₂": -0.75, "H₂O, on average": 0.07}, "ωB97M-V_spin_on_the_centre": 2.76, "the_ligands'_movable_protons_are_on": {"O": 1}, "most_positive_proton": {"on": "O", "ωB97M-V_charge_e": 0.433, "B3LYP-D4_bond_length_Å": 0.971}, "ωB97M-V_levels_eV": {"highest filled": -9.13, "lowest empty": 0.48}, "ωB97M-V_dipole_D": 8.76, "ωB97M-V_SMD_solvation_energy_kJ_per_mol": -349.9, "B3LYP-D4_zero_point_energy_kJ_per_mol": 364.1, "symmetry_number": 4, "searched": {"relaxations by the learned potential": 528, "constitutions ranked by DFT": 47, "forms that DFT began to relax": 13}, "other_forms": [{"form": "[Co(HO₂)(H₂O)₄]⁺", "spin": "quartet", "shape": "trigonal bipyramidal", "donors": {"O of HO₂": 1, "H₂O": 4}, "the_ligands'_movable_protons_are_on": {"O": 1}, "free_energy_above_it_with_no_outer_waters_kJ_per_mol": {"ωB97M-V": 11.8, "PBE0-D3(BJ)": 4.7, "r²SCAN-D4": 9.0, "LC-ωPBE-D3(BJ)": 3.0}}], "its_clusters_with_outer_waters": [{"hydrogen_bonds_given_to_the_outer_waters": 9, "hydrogen_bonds_taken_from_them": 5, "ωB97M-V_charge_on_them_e": 0.3, "B3LYP-D4_bonds_to_the_centre_Å": {"O of HO₂": [2.007], "H₂O": [2.107, 2.115, 2.19, 2.195, 2.212]}, "ωB97M-V_chemical_potential_less_that_with_no_outer_waters_kJ_per_mol": -29.7}]}, {"species": "HO₂⁻", "spin": "singlet", "the_ligands'_movable_protons_are_on": {"O": 1}, "most_positive_proton": {"on": "O", "ωB97M-V_charge_e": 0.394, "B3LYP-D4_bond_length_Å": 0.971}, "ωB97M-V_most_negative_donor's_charge_e": -0.85, "ωB97M-V_levels_eV": {"highest filled": -8.121, "lowest empty": 1.699}, "ωB97M-V_dipole_D": 3.72, "ωB97M-V_SMD_solvation_energy_kJ_per_mol": -365.7, "B3LYP-D4_zero_point_energy_kJ_per_mol": 34.9, "symmetry_number": 1, "searched": {"relaxations by the learned potential": 88, "constitutions ranked by DFT": 1, "forms that DFT began to relax": 3}, "its_clusters_with_outer_waters": [{"hydrogen_bonds_given_to_the_outer_waters": 1, "hydrogen_bonds_taken_from_them": 5, "ωB97M-V_charge_on_them_e": -0.4, "ωB97M-V_chemical_potential_less_that_with_no_outer_waters_kJ_per_mol": -34.4}, {"hydrogen_bonds_given_to_the_outer_waters": 1, "hydrogen_bonds_taken_from_them": 5, "ωB97M-V_charge_on_them_e": -0.4, "ωB97M-V_chemical_potential_less_that_with_no_outer_waters_kJ_per_mol": -32.3}, {"hydrogen_bonds_given_to_the_outer_waters": 1, "hydrogen_bonds_taken_from_them": 4, "ωB97M-V_charge_on_them_e": -0.36, "ωB97M-V_chemical_potential_less_that_with_no_outer_waters_kJ_per_mol": -36.6}]}, {"species": "[Co(HO₂)₂(H₂O)₃]", "spin": "quartet", "spins_tried": ["quartet"], "ωB97M-V_⟨S²⟩": 3.757, "coordination_number": 5, "shape": "trigonal bipyramidal", "opposite_each_other": ["H₂O and H₂O"], "bonds_to_the_centre": [{"donor": "O of HO₂", "B3LYP-D4_lengths_Å": [1.924, 1.927], "ωB97M-V_bond_orders": [0.35, 0.35]}, {"donor": "H₂O", "B3LYP-D4_lengths_Å": [2.074, 2.207, 2.208], "ωB97M-V_bond_orders": [0.17, 0.13, 0.13]}], "ωB97M-V_charges_e": {"Co": 1.36, "HO₂, on average": -0.75, "H₂O, on average": 0.05}, "ωB97M-V_spin_on_the_centre": 2.71, "the_ligands'_movable_protons_are_on": {"O": 2}, "most_positive_proton": {"on": "O", "ωB97M-V_charge_e": 0.439, "B3LYP-D4_bond_length_Å": 0.971}, "ωB97M-V_levels_eV": {"highest filled": -8.963, "lowest empty": 0.704}, "ωB97M-V_dipole_D": 5.34, "ωB97M-V_SMD_solvation_energy_kJ_per_mol": -137.7, "B3LYP-D4_zero_point_energy_kJ_per_mol": 279.1, "symmetry_number": 2, "searched": {"relaxations by the learned potential": 704, "constitutions ranked by DFT": 99, "forms that DFT began to relax": 24}, "other_forms": [{"form": "[Co(HO₂)₂(H₂O)₄]", "spin": "quartet", "shape": "octahedral", "donors": {"O of HO₂": 2, "H₂O": 4}, "the_ligands'_movable_protons_are_on": {"O": 2}, "free_energy_above_it_with_no_outer_waters_kJ_per_mol": {"ωB97M-V": 4.4, "PBE0-D3(BJ)": 14.2, "r²SCAN-D4": 14.9, "LC-ωPBE-D3(BJ)": 16.8}}, {"form": "[Co(HO₂)₂(H₂O)₂]", "spin": "quartet", "shape": "tetrahedral", "donors": {"O of HO₂": 2, "H₂O": 2}, "the_ligands'_movable_protons_are_on": {"O": 2}, "free_energy_above_it_with_no_outer_waters_kJ_per_mol": {"ωB97M-V": 9.3, "PBE0-D3(BJ)": 8.8, "r²SCAN-D4": 20.3, "LC-ωPBE-D3(BJ)": 6.9}}], "B3LYP-D4_harmonic_wavenumbers_cm⁻¹": "40 66 75 94 102 122 124 181 182 189 220 233 248 264 271 274 298 347 369 389 438 441 494 497 546 737 752 871 875 1274 1278 1573 1575 1577 3484 3492 3736 3740 3751 3805 3806 3831", "B3LYP-D4_atoms_Å": "Co 0.000 0.000 0.000; O 1.789 -0.045 -0.714; O 2.309 1.276 -1.080; O -2.061 -1.120 -1.614; O -1.653 0.137 -0.974; O -0.123 -0.131 2.066; O -0.128 -2.202 -0.082; O 0.123 2.196 0.185; H -0.550 2.665 -0.332; H -0.619 -0.868 2.457; H 0.621 -2.615 -0.539; H 2.254 1.267 -2.052; H -2.962 -1.246 -1.269; H -0.368 0.663 2.568; H -0.868 -2.207 -0.731; H 0.953 2.262 -0.341", "forms_compared_with_outer_waters": {"about": "Each is from its own search, and as DFT left it. Their free energies are by ωB97M-V and the learned potential's vibrations, and are unsure by about 10 kJ/mol. ", "forms": [{"form": "[Co(HO₂)₂(H₂O)₃]", "spin": "quartet", "shape": "trigonal bipyramidal", "donors": {"O of HO₂": 2, "H₂O": 3}, "the_ligands'_movable_protons_are_on": {"O": 2}, "free_energy_kJ_per_mol": 0}, {"form": "[Co(HO₂)₂(H₂O)₄]", "spin": "quartet", "shape": "octahedral", "donors": {"O of HO₂": 2, "H₂O": 4}, "the_ligands'_movable_protons_are_on": {"O": 2}, "free_energy_kJ_per_mol": 1}]}, "its_clusters_with_outer_waters": [{"hydrogen_bonds_given_to_the_outer_waters": 6, "hydrogen_bonds_taken_from_them": 7, "ωB97M-V_charge_on_them_e": -0.03, "B3LYP-D4_bonds_to_the_centre_Å": {"O of HO₂": [1.947, 1.955], "H₂O": [2.052, 2.164, 2.269]}, "ωB97M-V_chemical_potential_less_that_with_no_outer_waters_kJ_per_mol": -26.4}], "the_first_cluster's_B3LYP-D4_atoms_Å": "Co 0.000 0.000 0.000; O 1.920 -0.070 -0.365; O 2.431 1.136 -1.002; O -1.691 -1.472 -1.832; O -1.459 -0.145 -1.282; O -0.535 -0.031 1.981; O 0.045 -2.268 0.066; O 0.136 2.159 -0.020; H -0.518 2.713 -0.529; H -0.174 -0.812 2.465; H 0.843 -2.530 -0.458; H 2.252 0.945 -1.970; H -2.678 -1.479 -1.980; H -0.232 0.788 2.447; H -0.715 -2.401 -0.539; H 1.000 2.207 -0.487; O 1.873 0.545 -3.543; H 1.372 -0.306 -3.543; H 1.252 1.208 -3.929; O 4.209 -3.277 0.552; H 3.858 -2.530 1.101; H 3.978 -4.080 1.043; O 2.361 -2.485 -1.381; H 3.037 -2.908 -0.804; H 2.358 -1.529 -1.101; O -3.795 0.538 -0.059; H -3.816 0.184 0.843; H -2.889 0.322 -0.399; O 3.096 -1.128 1.866; H 2.314 -1.542 2.283; H 2.727 -0.652 1.079; O 0.543 -1.899 -3.464; H 1.157 -2.302 -2.818; H -0.292 -1.772 -2.963; O 0.255 2.456 2.719; H 1.170 2.545 3.027; H 0.303 2.553 1.739; O -1.709 3.602 -1.329; H -1.942 2.977 -2.059; H -1.346 4.386 -1.768; O 0.089 2.388 -4.572; H -0.049 2.243 -5.520; H -0.751 2.098 -4.140; O 0.644 -2.356 2.715; H 0.356 -2.624 1.813; H 0.359 -3.055 3.321; O -2.093 1.606 -3.135; H -1.855 0.895 -2.467; H -2.959 1.367 -3.495; O -4.375 -1.246 -2.082; H -4.885 -2.028 -1.823; H -4.411 -0.640 -1.304"}], "run_times": ["a search by a learned potential (OrbMol-v2, with a cheap continuum), with single points by B3LYP-D4 in C-PCM water in PySCF, 6 runs (3 to 22 atoms): 18 to 1,085 s each on 8 vCPUs (AMD EPYC).", "relaxation of the likeliest forms by B3LYP-D4 in C-PCM water, in PySCF, 6 runs (16 to 19 atoms): 438 to 1,675 s each on 8 vCPUs (AMD EPYC, Intel Xeon).", "a search by a learned potential (OrbMol-v2, with a cheap continuum), with single points and forces by B3LYP-D4 in C-PCM water in PySCF, 4 runs (19 to 22 atoms): 450 to 761 s each on 8 vCPUs (AMD EPYC).", "relaxation of the likeliest forms by B3LYP-D4 in C-PCM water, in PySCF, 2 runs (3 atoms): 17 to 31 s each on 4 vCPUs (AMD EPYC).", "vibrations by B3LYP-D4 in C-PCM water, in PySCF, 2 runs (3 atoms): 5 to 7 s each on 4 vCPUs (AMD EPYC).", "def2-TZVPD single points in PySCF, in four functionals in SMD water, and in ωB97M-V also in C-PCM and a vacuum, 15 runs (3 to 19 atoms): 11 to 741 s each on 4 vCPUs (AMD EPYC, Intel Xeon).", "vibrations by B3LYP-D4 in C-PCM water, in PySCF, 5 runs (13 to 19 atoms): 180 to 477 s each on 16 vCPUs (AMD EPYC).", "a search of outer waters by a learned potential (OrbMol-v2, with a cheap continuum), 6 runs (39 to 55 atoms): 526 to 1,137 s each on 32 vCPUs (AMD EPYC, Intel Xeon).", "relaxation with outer waters by B3LYP-D4 in C-PCM water, in PySCF, 6 runs (39 to 55 atoms): 289 to 1,908 s each on 16 vCPUs (AMD EPYC, Intel Xeon).", "vibrations with outer waters by B3LYP-D4 in C-PCM water, in PySCF, 9 runs (39 to 55 atoms): 663 to 2,156 s each on 32 vCPUs (AMD EPYC, Intel Xeon).", "def2-TZVPD single points in PySCF, in three functionals in SMD water, 2 runs (52 to 55 atoms): 1,558 to 1,725 s each on 16 vCPUs (AMD EPYC, Intel Xeon).", "def2-TZVPD single points in PySCF, in three functionals in SMD water, 3 runs (39 atoms): 1,070 to 1,214 s each on 8 vCPUs (AMD EPYC).", "def2-TZVPD single points in PySCF, in three functionals in SMD water (55 atoms): 971 s on 32 vCPUs (Intel Xeon)."]}